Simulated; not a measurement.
{"property": "XPS core-level shifts at a defect", "host": "monoclinic HfO₂", "formula": "HfO2", "space_group": "P2_1/c", "defect": "Sn on a site of Hf next to an interstitial Li", "symbol": "Sn_Hf–Li_i(-1)", "charge": -1, "series": ["Core-level shifts of Li in monoclinic HfO₂", "Core-level shifts of Sn in monoclinic HfO₂", "Core-level shifts of the host's atoms around a guest on a site of Hf next to an interstitial Li in monoclinic HfO₂"], "method": "Every value is calculated by DFT, and not measured, in the plane-wave PAW program VASP 6.6.1. The cell has 144 sites, on a lattice from r²SCAN in our DFT code, with one mean-value k-point, a cutoff of 410 eV and the PAW files Hf_sv_GW, Li_GW, O and Sn_d. The start is the lowest state of this charge in an earlier search of many sites, shapes and spins, in r²SCAN and HSE06. Its relaxation is in the meta-GGA r²SCAN, as a closed shell. That state's bonds, charges and core levels are used to choose at most three atoms, within 5.5 Å of the defect. On that structure, r²SCAN, the screened hybrid HSE06 and the GGA PBEsol give each one's binding energy as the difference of two total energies (ΔSCF), without and with a whole core hole. Its electron leaves the cell, the valence electrons relax, and the atoms and the other core electrons are held. The hole has no spin, and there is no spin–orbit coupling. Such an energy holds a constant of the PAW file, so only its shift is given, from a reference in the same supercell. Our own code aligns each cell with the perfect one by its far atoms' core levels, and takes out the potential of a charged defect's images, as Kumagai and Oba's point charges (Phys. Rev. B 89, 195205) in the crystal's calculated static permittivity. Bader charges are from critic2, with the smooth valence density summed in the whole density's basins, so they can differ from all-electron ones. The warm-ups start from neutral atoms' density, which in a charged cell draws a harmless warning from VASP's mixer (BRMIX).", "definitions": "A positive shift is to a higher binding energy. It's that between two peaks of one sample, with one Fermi level, in the limit of few defects. A defect that moves the Fermi level also moves all the peaks together, which isn't counted. A charged defect's own potential is counted, with no screening by free carriers or by a nearby defect of the other sign. The initial-state part is from the Kohn–Sham core level in the ground state, and the screening part is the rest, which is negative where the electrons screen the hole better than at the reference. The final state is the one that an SCF with a closed shell reached, and there are no satellites, widths or intensities. Few atoms lie beside a dilute defect, so a shift doesn't show that its peak could be seen. A small v is a vacancy.", "lab_check": "This method missed its lab check, whose mark was a mean miss of 25%. On 36 shifts of a host's atom with one or two known bonds changed, r²SCAN's mean miss was 0.63 eV, or 56% of the measured shifts' mean size (59% in HSE06 and 52% in PBEsol). Of the 34 that were measured at 0.3 eV or more, it gave 33 the right sign and 1 almost no shift, but it gave the smaller shift of Si–H in silicon the wrong sign. All are lines of O, C, Si, Ge or As, so no metal's line was checked, and none was measured at a lone defect in a bulk crystal. They are of the same bond at a surface, at an interface or in a film, where its strain, screening and charge differ. Our shift was too large in 13 of the 14 where our defect was charged (mostly O–H), and too small in 15 of the 22 where it was neutral. On 6 shifts between two forms of a guest, mostly in heavily doped or implanted samples, r²SCAN's mean miss was 2.55 eV (89%), with every sign right. Most of that miss is from two shifts in SiO₂ between forms of opposite charge, which it made about 2.5 times too large.", "known_error": "In our tests in r²SCAN, a cell about twice as large moved 35 shifts at 16 charged defects by a mean 0.02 eV (1.5% of their mean size) and at most 0.08, and 12 shifts at 6 neutral ones by a mean 0.04 eV (6%) and at most 0.15, at a deep defect in silicon. A cutoff of 600 eV with harder PAW files for the light elements moved 20 shifts by a mean 0.01 eV (0.7%). Like atoms' core levels in the perfect cells differ by up to 0.04 eV, and mostly by under 0.01, so a shift of under 0.1 eV means little. Searching 61 defects again, with three times the random moves, found a lower state at 7 of their 183 stable charges (4%).", "lines": [{"line": "Li 1s", "atom": "Li1", "which": "the defect's own Li", "neighbours_in_r²SCAN": "4 O at 1.83 to 1.98 Å, 4 Hf at 2.49 to 2.84 Å and 1 Sn at 2.65 Å", "Bader_charge_in_r²SCAN_e": 0.82, "against": "the line of Li_Hf(-3) in the same crystal", "shift_eV": {"r²SCAN": 0.45, "HSE06": 0.37, "PBEsol": 0.36}, "agreement_between_methods": "The three methods agree on the sign. They span 0.09 eV, or 23% of their mean size.", "parts_in_r²SCAN_eV": {"initial_state": 1.33, "screening": -0.88}, "alignment_and_images_included_in_r²SCAN_eV": 0.57, "reference_sites_in_r²SCAN": [{"neighbours": "6 O at 1.94 to 2.52 Å", "Bader_charge_e": 0.89}]}, {"line": "Sn 3d", "atom": "Sn2", "which": "the defect's own Sn", "neighbours_in_r²SCAN": "7 O at 2.07 to 2.66 Å and 1 Li at 2.65 Å", "Bader_charge_in_r²SCAN_e": 1.5, "against": "the line of Sn_Hf(0) in the same crystal", "shift_eV": {"r²SCAN": -2.15, "HSE06": -2.23, "PBEsol": -1.95}, "agreement_between_methods": "The three methods agree on the sign. They span 0.28 eV, or 13% of their mean size.", "parts_in_r²SCAN_eV": {"initial_state": -1.97, "screening": -0.18}, "alignment_and_images_included_in_r²SCAN_eV": -0.16, "reference_sites_in_r²SCAN": [{"neighbours": "7 O at 2.04 to 2.39 Å", "Bader_charge_e": 2.56}]}, {"line": "O 1s", "atom": "O4", "which": "the O whose bonds the defect changes most, or one of several such, which is on or near a site of its own, 1.9 Å from the nearest part of the defect", "neighbours_in_r²SCAN": "1 Li at 1.93 Å and 3 Hf at 2.14 to 2.25 Å", "Bader_charge_in_r²SCAN_e": -1.37, "against": "the line of O on the same kind of site in the perfect crystal", "shift_eV": {"r²SCAN": -0.74, "HSE06": -0.78, "PBEsol": -0.68}, "shift_from_the_mean_line_of_all_its_sites_eV": {"r²SCAN": -0.5, "HSE06": -0.52, "PBEsol": -0.44}, "agreement_between_methods": "The three methods agree on the sign. They span 0.10 eV, or 14% of their mean size.", "parts_in_r²SCAN_eV": {"initial_state": -0.61, "screening": -0.13}, "alignment_and_images_included_in_r²SCAN_eV": -0.14, "reference_sites_in_r²SCAN": [{"is_this_atom's": true, "share": 0.5, "neighbours": "4 Hf at 2.14 to 2.25 Å", "Bader_charge_e": -1.35, "shift_from_the_mean_eV": 0.24}, {"share": 0.5, "neighbours": "3 Hf at 2.04 to 2.14 Å", "Bader_charge_e": -1.29, "shift_from_the_mean_eV": -0.24}]}], "structure_in_r²SCAN": {"shape": "One Li lies between the sites, with 4 O at 1.83 to 1.98 Å, 4 Hf at 2.49 to 2.84 Å and 1 Sn at 2.65 Å. One Sn lies on a 7-fold site of Hf, with 7 O at 2.07 to 2.66 Å and 1 Li at 2.65 Å. Those two atoms are 2.65 Å apart.", "largest_force_eV_per_Å": 0.02, "triplet_above_the_closed_shell_at_this_structure_and_k_point_eV": 2.29, "nearest_and_most_shifted_atoms": {"columns": "atom, x, y and z (Å from the defect's middle), Bader charge (e), and initial-state shift (eV; Hf 4f, Li 1s, O 1s and Sn 3d) from its own site in the perfect crystal, or for one of the defect's own atoms from its reference", "rows": ["Li1 1.292 0.144 0.261 +0.82 +1.33", "Sn2 -1.291 -0.144 -0.260 +1.50 -1.97", "O3 2.322 -1.147 -0.518 -1.34 -0.11", "O4 0.216 1.083 1.562 -1.37 -0.61", "O5 2.785 1.368 0.473 -1.34 -0.02", "O6 0.705 1.172 -1.328 -1.37 -0.54", "O7 -3.089 -1.134 -0.552 -1.30 -0.21", "O8 -2.273 1.576 0.499 -1.30 -0.41", "O9 -1.884 0.601 -2.255 -1.30 -0.25", "Hf10 1.085 2.623 0.176 +2.61 -0.27", "O11 -0.278 -1.734 1.395 -1.33 -0.61", "O12 0.206 -1.817 -1.547 -1.32 -0.51", "Hf13 0.677 -0.533 2.884 +2.62 -0.31", "O14 2.018 -1.898 2.047 -1.30 -0.41", "Hf15 1.573 -0.525 -2.473 +2.64 -0.26", "Hf16 4.074 -0.083 -0.264 +2.63 -0.09", "Hf17 -0.643 -3.134 -2.865 +2.63 -0.31", "O18 -5.252 -1.644 -1.482 -1.35 -0.37"]}, "references": {"Li_Hf(-3)": "One Li lies on a 7-fold site of Hf, with 6 O at 1.94 to 2.52 Å.", "Sn_Hf(0)": "One Sn lies on a 7-fold site of Hf, with 7 O at 2.04 to 2.39 Å."}, "primitive_cell_Å": ["5.1136 0.0000 -0.0068", "0.0000 5.1816 0.0000", "-0.8647 0.0000 5.2237"], "supercell_matrix": [[-1, 2, -1], [1, 2, 1], [2, -1, -1]], "nearest_image_Å": 12.4}, "run_times": ["r²SCAN relaxation in VASP, with core levels and a triplet's single point, 3 runs (144 to 145 atoms): 683 to 1,066 s each on 16 vCPUs (AMD EPYC).", "r²SCAN relaxation of the perfect cell in VASP, with core levels and Bader charges (144 atoms): 341 s on 16 vCPUs (AMD EPYC).", "r²SCAN single point in VASP, and its Bader charges in critic2, 4 runs (144 to 145 atoms): 232 to 274 s each on 16 vCPUs (AMD EPYC, Intel Xeon).", "r²SCAN single points without a core hole and with each, in VASP, from a semilocal warm-up, 4 runs (144 to 145 atoms): 508 to 1,426 s each on 16 vCPUs (AMD EPYC).", "HSE06 single point without a core hole, in VASP, from a semilocal warm-up, 4 runs (144 to 145 atoms): 1,096 to 1,990 s each on 16 vCPUs (AMD EPYC, Intel Xeon).", "HSE06 single point with a core hole, in VASP, from a semilocal warm-up, 7 runs (144 to 145 atoms): 1,099 to 2,311 s each on 16 vCPUs (AMD EPYC, Intel Xeon).", "PBEsol single points without a core hole and with each, in VASP, from a semilocal warm-up, 4 runs (144 to 145 atoms): 199 to 564 s each on 16 vCPUs (AMD EPYC).", "PBEsol single point without a core hole, in VASP, from a semilocal warm-up (144 atoms): 222 s on 16 vCPUs (AMD EPYC)."]}